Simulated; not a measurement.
{"formula": "C4H4N6S4Zn", "space_group": "P2_12_12_1", "property": "effective masses", "method": {"name": "r²SCAN+rVV10 without spin–orbit coupling or phonons, as the bare bands' conductivity masses, averaged over each edge's carriers at 300 K", "program": "The DFT code and BoltzTraP2 26.3.1"}, "notes": ["A carrier's mass is the harmonic mean over directions.", "The distance to the next band is the least at one k-point, among the states within 0.1 eV of the edge.", "A density-of-states mass gives the effective density of states at 300 K, and can lie under the conductivity mass where a band isn't parabolic.", "Coordinates of k are in the reciprocal axes of the conventional cell.", "The remaining notes are on the crystal's structure and ground state.", "The gap in r²SCAN+rVV10 is typically 20 to 30% too narrow, by our tests."], "caution": "Some of these results are doubtful; see the notes after them.", "structure": {"cell": {"a": 8.119, "b": 11.028, "c": 11.093}, "sites": [["Zn", "4a", 0.115, 0.1231, 0.1412], ["C", "4a", 0.0536, 0.392, 0.1042], ["C", "4a", 0.1535, 0.0865, 0.6042], ["C", "4a", 0.1893, 0.5589, 0.2074], ["C", "4a", 0.2449, 0.8533, 0.9085], ["N", "4a", 0.0398, 0.5326, 0.2477], ["N", "4a", 0.0357, 0.9386, 0.3107], ["N", "4a", 0.0792, 0.0711, 0.7103], ["N", "4a", 0.1638, 0.9443, 0.9533], ["N", "4a", 0.2218, 0.9797, 0.0635], ["N", "4a", 0.2177, 0.3523, 0.7528], ["H", "4a", -0.0089, 0.1321, 0.7332], ["H", "4a", 0.1399, 0.0301, 0.7791], ["H", "4a", 0.0937, 0.3531, 0.7411], ["H", "4a", 0.2401, 0.6923, 0.3268], ["S", "4a", -0.0007, 0.2664, 0.0181], ["S", "4a", 0.0961, 0.198, 0.502], ["S", "4a", 0.2009, 0.7839, 0.7729], ["S", "4a", 0.2447, 0.4674, 0.0868]], "relaxed_in": "r²SCAN+rVV10", "starting_structure": "a measured one from the Crystallography Open Database"}, "values": {"electron_mass_mₑ": 3.2, "electron_masses_by_direction_mₑ": {"along a": 2.2, "along c": 3.1, "along b": 6.1}, "electron_density_of_states_mass_mₑ": 4.1, "effective_density_of_conduction_states_at_300_K_per_cm3": 2.1e+20, "conduction_bottom_at": "near k = (0, 0.29, 0)", "distance_to_the_next_conduction_band_eV": 0.0, "hole_mass_mₑ": 14, "hole_masses_by_direction_mₑ": {"along c": 6.7, "along b": 22, "along a": 43}, "hole_density_of_states_mass_mₑ": 12, "effective_density_of_valence_states_at_300_K_per_cm3": 9.9e+20, "valence_top_at": "near k = (0.22, 0, 0)", "distance_to_the_next_valence_band_eV": 0.0}, "ground_state": {"method": "r²SCAN+rVV10", "program": "dft", "energy_above_hull_meV_per_atom": 215, "magnetic_order": "none"}, "notes_on_the_results": {"notes": ["HSE06 puts the conduction bottom at Γ, so the electrons' masses may differ from these.", "HSE06 puts the valence top at Γ, so the holes' masses may differ from these."], "on_the_method": {"known_error": "We have no test on bands as narrow as its electrons' and holes', whose masses depend strongly on the functional, and whose real carriers often hop as small polarons."}}, "run_times": {"this_property": ["r²SCAN+rVV10 single point with band energies, 7 runs (76 atoms, 12 k-points): from 16 s (bands at 2 k-points) to 7.0 min (bands at 320 k-points) on 16 vCPUs (AMD EPYC), summing to 18 min.", "BoltzTraP2, band interpolation and Boltzmann transport (76 atoms, 18 bands, 257 irreducible k-points): 7 s on 4 vCPUs (AMD EPYC).", "Together these used 4.9 vCPU-hours."]}}